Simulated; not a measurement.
{"formula": "Sc2Pt2GaAl3", "space_group": "Cm", "property": "relaxed structure and formation energy", "method": {"name": "r²SCAN", "program": "dft", "known_error": "On alloys and other crystals with few anions or none in our tests, it missed measured formation enthalpies by 0.05 eV per atom and volumes by 1.5% on average. Its competing phases and elements may have used any of our builds. Put on one zero, their energies agreed within 0.13 meV per atom in nine of ten, but about one magnetic run in fifty ended in another state."}, "notes": ["A learned potential took the relaxation's first steps, and DFT finished it. No distortion of lower symmetry was looked for, except any that an order of spins or orbitals brings, so the crystal may be unstable against one.", "The values with spin–orbit coupling rest on a further run, with no atom moved. All the others leave it out.", "The hull is built from a list of measured and predicted phases of these elements, in the same method. Most of those were relaxed by a learned potential and then loosely by DFT, which in a few left the potential's cell as it was.", "In our tests the cohesive energies of 22 transition metals missed by 0.4 eV per atom on average, and a compound carries its elements' errors in proportion.", "The states at the Fermi level are averaged over about 0.1 eV.", "A label such as Sc1 counts that element's sites, in the structure's order.", "The formation energy is relative to hcp Sc (ferromagnetic in r²SCAN, unlike the real metal; the moments lower that metal by about 40 meV per Sc atom), fcc Pt, α-Ga and fcc Al.", "Our list of phases has no other structure of this formula, so none was compared."], "structure": {"cell": {"a": 9.753, "b": 4.172, "c": 6.749, "beta": 90.29}, "sites": [["Sc", "2a", 0, 0, 0], ["Sc", "2a", 0.1499, 0, 0.5045], ["Pt", "2a", 0.2812, 0, 0.0009], ["Pt", "2a", 0.8652, 0, 0.5024], ["Ga", "2a", 0.4467, 0, 0.7057], ["Al", "2a", 0.434, 0, 0.3057], ["Al", "2a", 0.7141, 0, 0.202], ["Al", "2a", 0.7146, 0, 0.8036]], "relaxed_in": "r²SCAN", "before_relaxation": {"source": "a calculated one from the Open Quantum Materials Database", "space_group": "Cm", "cell": {"a": 9.8, "b": 4.199, "c": 6.764, "beta": 90.32}, "sites": [["Sc", "2a", 0, 0, 0], ["Sc", "2a", 0.1521, 0, 0.5031], ["Pt", "2a", 0.2816, 0, 0.0016], ["Pt", "2a", 0.8669, 0, 0.5018], ["Ga", "2a", 0.4486, 0, 0.7063], ["Al", "2a", 0.4373, 0, 0.3048], ["Al", "2a", 0.7133, 0, 0.2022], ["Al", "2a", 0.7144, 0, 0.8027]]}}, "values": {"formation_energy_eV_per_atom": -1.027, "energy_above_hull_meV_per_atom": 25, "cohesive_energy_eV_per_atom": 5.16, "band_gap_eV": 0.0, "states_at_fermi_level_per_eV_per_atom": 0.36, "unenhanced_sommerfeld_coefficient_mJ_per_K2_per_mol_of_atoms": 0.85, "density_g_per_cm3": 7.63, "volume_Å3_per_atom": 17.16, "magnetic_order": "none", "formation_energy_with_spin_orbit_eV_per_atom": -1.022, "band_gap_with_spin_orbit_eV": 0.0, "states_at_fermi_level_with_spin_orbit_per_eV_per_atom": 0.38, "dimensions_of_bonding": 3, "is_polar": true, "nearest_neighbours_Å": {"Pt–Al": 2.5, "Pt–Ga": 2.57, "Sc–Pt": 2.74}, "neighbours": {"Sc1": "3 Pt (1 at 2.74 and 2 at 2.98 Å), 2 Ga at 2.93 Å, 8 Al at 3.01 to 3.25 Å and 2 Sc at 3.66 and 3.70 Å [2 more Pt at 3.60 to 3.64 Å]", "Sc2": "3 Pt (1 at 2.78 and 2 at 2.96 Å), 7 Al at 2.97 to 3.25 Å, 3 Ga at 3.19 Å and 2 Sc at 3.66 and 3.70 Å [2 more Pt at 3.58 to 3.64 Å]", "Pt1": "5 Al (1 at 2.53, 2 at 2.56 and 2 at 2.58 Å), 1 Ga at 2.57 Å and 3 Sc (1 at 2.74 and 2 at 2.98 Å)", "Pt2": "4 Al (1 at 2.50, 1 at 2.51 and 2 at 2.56 Å), 2 Ga at 2.62 Å and 3 Sc (1 at 2.78 and 2 at 2.96 Å)", "Ga": "3 Pt (1 at 2.57 and 2 at 2.62 Å), 2 Al at 2.69 and 2.70 Å and 5 Sc (2 at 2.93 and 3 at 3.19 Å) [2 more Al at 3.15 Å]", "Al1": "3 Pt (1 at 2.53 and 2 at 2.56 Å), 1 Ga at 2.70 Å, 3 Al (1 at 2.82 and 2 at 3.07 Å) and 5 Sc (2 at 3.01, 1 at 3.08 and 2 at 3.25 Å)", "Al2": "3 Pt (1 at 2.50 and 2 at 2.58 Å), 4 Al (1 at 2.69, 1 at 2.82 and 2 at 3.07 Å) and 5 Sc (2 at 2.99, 1 at 3.11 and 2 at 3.25 Å)", "Al3": "3 Pt (1 at 2.51 and 2 at 2.56 Å), 1 Al at 2.69 Å, 1 Ga at 2.69 Å and 5 Sc (2 at 2.97, 1 at 3.08 and 2 at 3.24 Å) [2 more Ga at 3.15 Å]"}, "lowest_mixture_of_other_formulas": [{"formula": "Sc3PtGa2Al3", "space_group": "P-62m", "share_of_atoms": 0.375, "formation_energy_eV_per_atom": -0.925, "structure_is_by_analogy": true}, {"formula": "ScPtAl", "space_group": "Pnma", "share_of_atoms": 0.3, "formation_energy_eV_per_atom": -1.232, "structure_is_by_analogy": true}, {"formula": "Pt2Al3", "space_group": "P-3m1", "share_of_atoms": 0.25, "formation_energy_eV_per_atom": -1.083, "structure_is_from": "the Materials Project"}, {"formula": "Sc3PtGa5", "space_group": "P-62m", "share_of_atoms": 0.075, "formation_energy_eV_per_atom": -0.868, "structure_is_by_analogy": true}], "energy_above_that_mixture_meV_per_atom": 25}, "notes_on_the_results": {"notes": ["No lower state came from starting with parallel or opposed spins."]}, "run_times": {"relaxation_and_ground_state": ["The learned potential PET-MAD, first guess at the structure, which DFT may not use (8 atoms): 12 s on 4 vCPUs (AMD EPYC).", "r²SCAN single point, 8 runs (8 atoms): from 12 s (240 k-points, light settings) to 26 s (240 k-points, spin-polarised, light settings) on 4 vCPUs (AMD EPYC), summing to 2.5 min.", "r²SCAN single point, 5 runs: from 10 s (8 atoms, 750 k-points) to 27 s (16 atoms, 144 k-points, spin-polarised, light settings) on 16 vCPUs (AMD EPYC), summing to 94 s.", "r²SCAN relaxation, 2 runs (8 atoms): 16 s (288 k-points, 6 steps) and 22 s (750 k-points, 4 steps) on 16 vCPUs (AMD EPYC).", "r²SCAN single point with band energies (8 atoms, 320 k-points, bands at 424 k-points): 12 s on 16 vCPUs (AMD EPYC).", "r²SCAN single point with density of states (8 atoms, 144 k-points, 1,152-point k-mesh for the density of states): 9 s on 16 vCPUs (AMD EPYC).", "r²SCAN+SOC single point with density of states (8 atoms, 144 k-points, 1,152-point k-mesh for the density of states): 31 s on 16 vCPUs (AMD EPYC).", "Together these used 60 vCPU-minutes."]}}